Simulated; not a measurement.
{"formula": "Ti5NbRh2", "space_group": "I4/mmm", "property": "relaxed structure and formation energy", "method": {"name": "r²SCAN", "program": "dft", "known_error": "On alloys and other crystals with few anions or none in our tests, it missed measured formation enthalpies by 0.05 eV per atom and volumes by 1.5% on average. Its competing phases and elements may have used any of our builds. Put on one zero, their energies agreed within 0.13 meV per atom in nine of ten, but about one magnetic run in fifty ended in another state."}, "notes": ["A learned potential took the relaxation's first steps, and DFT finished it. No distortion of lower symmetry was looked for, except any that an order of spins or orbitals brings, so the crystal may be unstable against one.", "The hull is built from a list of measured and predicted phases of these elements, in the same method. Most of those were relaxed by a learned potential and then loosely by DFT, which in a few left the potential's cell as it was.", "In our tests the cohesive energies of 22 transition metals missed by 0.4 eV per atom on average, and a compound carries its elements' errors in proportion.", "The states at the Fermi level are averaged over about 0.1 eV.", "A label such as Ti1 counts that element's sites, in the structure's order.", "The formation energy is relative to ω-Ti (lower in r²SCAN than its usual form), bcc Nb and fcc Rh.", "Our list of phases has no other structure of this formula, so none was compared.", "r²SCAN can give a metal moments that are too large, or that the real one lacks, and can choose the wrong order."], "caution": "Some of these results are doubtful; see the notes after them.", "values": {"formation_energy_eV_per_atom": -0.432, "energy_above_hull_meV_per_atom": 68, "cohesive_energy_eV_per_atom": 5.52, "band_gap_eV": 0.0, "states_at_fermi_level_per_eV_per_atom": 0.76, "unenhanced_sommerfeld_coefficient_mJ_per_K2_per_mol_of_atoms": 1.79, "density_g_per_cm3": 7.1, "volume_Å3_per_atom": 15.72, "magnetic_order": "antiferromagnetic", "kind_of_order_is_decided_in_this_method": true, "net_moment_μB_per_formula_unit": 0.0, "dimensions_of_bonding": 3, "is_polar": false, "nearest_neighbours_Å": {"Ti–Nb": 2.73, "Ti–Rh": 2.73, "Ti–Ti": 2.73}, "neighbours": {"Ti1": "8 Ti at 2.73 Å, 2 Nb at 3.10 Å and 4 Rh at 3.18 Å", "Ti2": "8 Ti (2 at 2.73, 2 at 3.10 and 4 at 3.18 Å), 2 Nb at 2.73 Å and 4 Rh at 2.73 Å", "Nb": "10 Ti (8 at 2.73 and 2 at 3.10 Å) and 4 Rh at 3.18 Å", "Rh": "10 Ti (8 at 2.73 and 2 at 3.18 Å), 2 Rh at 3.10 Å and 2 Nb at 3.18 Å"}, "lowest_mixture_of_other_formulas": [{"formula": "Ti2Rh", "space_group": "I4/mmm", "share_of_atoms": 0.75, "formation_energy_eV_per_atom": -0.667, "structure_is_from": "the Materials Project"}, {"formula": "Nb", "share_of_atoms": 0.125}, {"formula": "Ti", "share_of_atoms": 0.125}], "energy_above_that_mixture_meV_per_atom": 68}, "structure": {"cell": {"a": 6.365, "c": 6.21}, "sites": [["Ti", "2a", 0, 0, 0], ["Ti", "8f", 0.25, 0.25, 0.25], ["Nb", "2b", 0, 0, 0.5], ["Rh", "4c", 0, 0.5, 0]], "relaxed_in": "r²SCAN", "before_relaxation": {"source": "a calculated one from the Alexandria database", "space_group": "I4mm", "cell": {"a": 6.406, "c": 6.19}, "sites": [["Ti", "2a", 0, 0, 0], ["Ti", "8c", 0.2466, 0.2466, 0.2722], ["Nb", "2a", 0, 0, 0.5398], ["Rh", "4b", 0, 0.5, 0.0226]]}}, "notes_on_the_results": {"notes": ["The crystal's relaxation began in space group I4mm with 8 atoms in the primitive cell, and ended within 0.03 Å of the higher symmetry of space group I4/mmm.", "In its magnetic order, a distortion strains the crystal by up to 0.5%, which is averaged out in the structure that is given."]}, "run_times": {"relaxation_and_ground_state": ["The learned potential PET-MAD, first guess at the structure, which DFT may not use (8 atoms): 15 s on 4 vCPUs (Intel Xeon).", "r²SCAN single point, 4 runs: from 7 s (8 atoms, 256 k-points, light settings) to 39 s (16 atoms, 128 k-points, spin-polarised, light settings) on 4 vCPUs, summing to 70 s.", "r²SCAN single point, 6 runs (spin-polarised, light settings): from 12 s (16 atoms, 128 k-points) to 23 s (32 atoms, 64 k-points) on 16 vCPUs (AMD EPYC), summing to 1.9 min.", "r²SCAN relaxation, 9 runs (spin-polarised): from 13 s (8 atoms, 7×7×7 k-mesh, 3 steps) to 67 s (16 atoms, 360 k-points, 4 steps) on 16 vCPUs, summing to 5.4 min.", "r²SCAN relaxation (8 atoms, 7×7×7 k-mesh, 5 steps): 20 s on 4 vCPUs (AMD EPYC).", "r²SCAN single point with band energies (16 atoms, 360 k-points, bands at 154 k-points, spin-polarised): 82 s on 16 vCPUs (AMD EPYC).", "Together these used 2.4 vCPU-hours."]}}